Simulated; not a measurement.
{"formula": "CeAuSb", "space_group": "P6_3/mmc", "property": "a calculation that gave no result", "of": {"calculation": "small strains"}, "method": {"name": "small strains, for the crystal as relaxed in r²SCAN+rVV10", "program": "The DFT code for the ground state"}, "notes": ["The remaining notes are on the crystal's structure and ground state.", "r²SCAN leaves the 4f electron of trivalent Ce at the Fermi level, which can make an insulator a metal. A partly filled 4f shell has several states in r²SCAN, and a calculation can end in one that is up to 0.1 eV per atom above the lowest.", "r²SCAN+rVV10 can give a metal moments that are too large, or that the real one lacks, and can choose the wrong order."], "caution": "The crystal's structure or ground state is in some doubt; see the notes after the results.", "structure": {"cell": {"a": 4.631, "c": 16.825}, "sites": [["Ce", "2a", 0, 0, 0], ["Ce", "2b", 0, 0, 0.25], ["Au", "4f", "1/3", "2/3", 0.1621], ["Sb", "4f", "1/3", "2/3", 0.6109]], "relaxed_in": "r²SCAN+rVV10", "starting_structure": "a measured one from the Crystallography Open Database"}, "ground_state": {"method": "r²SCAN+rVV10", "program": "dft", "energy_above_hull_meV_per_atom": 0, "magnetic_order": "antiferromagnetic", "kind_of_order_is_decided_in_this_method": false}, "notes_on_the_results": {"notes": ["A strained cell's electrons did not reach self-consistency.", "The remaining notes are on the crystal's structure and ground state.", "Learned potentials relaxed some other structures of this formula and put them higher, and DFT didn't calculate them, so one may still be lower.", "The magnetic order is undecided, since the lowest states are too close to rank with confidence.", "The ground state's bands, in r²SCAN+rVV10, touch or overlap only slightly, and that functional can close a real gap."]}, "run_times": {"this_calculation": ["r²SCAN+rVV10 relaxation in a fixed cell for the elastic constants, with its SCF unconverged, 7 runs (24 atoms, 231 k-points, spin-polarised): 16 to 43 min each on 16 vCPUs, summing to 4.0 h."]}}